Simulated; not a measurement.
{"series": "Permittivity and gap: perovskite SrMO₃ with 1 Bi for Sr and 1 Na for Sr in 8 formula units, in the lowest arrangement found, stress-free", "what_changes": "M", "about": "These values are gathered from the members' own records, and the series may have further members that aren't given here. A pair of members is compared in the methods that have both. The methods disagree on it if two put it in opposite orders, each by more than any stated margin, and it's otherwise too close to tell if one is within that margin. Signs are counted likewise. A percentage is null where the mean size is within the margin. Agreement between methods doesn't show that they're right.", "quantities": [{"quantity": "1000 over the mean static permittivity"}, {"quantity": "the permittivity between fields of ±1 MV/cm along the most polarisable axis", "methods_and_checks": [{"for": ["Hf", "Zr"], "about": "DFT in VASP at 0 K, in small ordered cells, from structures that the learned potential PET-MAD proposed. Each functional has its own relaxations. For such cells it has no check against measurements. A doped cell is one arrangement in one shape of cell, either of which can decide the sign of a change."}, {"for": ["Ti"], "about": "DFT in VASP at 0 K, in small ordered cells, from structures that the learned potential PET-MAD proposed. Each functional has its own relaxations. Of the checks against measurements that bear on such cells, r²SCAN+rVV10 passed none and missed 1, as the members' records say. A doped cell is one arrangement in one shape of cell, either of which can decide the sign of a change."}], "agreement": {"margin": 6.1, "all methods": {"on_each_pair's_order": {"agree": 2, "disagree": 0, "too_close_to_tell": 1}}}}, {"quantity": "the gap, in eV", "methods_and_checks": ["DFT in VASP at 0 K, in small ordered cells, from structures that the learned potential PET-MAD proposed. Each functional has its own relaxations, but for the hybrids and any G₀W₀, which are on the r²SCAN+rVV10 structures. Of the checks against measurements that bear on such cells, HSE06 passed 1 and missed none, as the members' records say. A doped cell is one arrangement in one shape of cell, either of which can decide the sign of a change."], "agreement": {"margin": 0.02, "all methods": {"on_each_pair's_order": {"agree": 3, "disagree": 0}}}}]}